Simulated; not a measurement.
{"formula": "Mo2Te3Se", "space_group": "P3m1", "property": "Bader charges", "method": {"name": "r²SCAN+rVV10, with Bader's analysis of the density", "program": "our DFT code", "known_error": "In our tests on over 100 crystals, our DFT code's and VASP's mean charges of an element differed by 0.01 e in the median, and by about 0.3 e at most, in perchlorates, where our DFT code's match a calculation with all the electrons."}, "notes": ["Sites are numbered by element in the order of the structure's list, and are given only where an element's atoms differ by 0.05 e or more.", "A Bader charge is not an oxidation state: in a salt it's usually smaller, and in an alloy it also counts how the atoms share the space.", "Our own script averages the atoms' charges, and gives any maximum of the density on a bond between two like atoms of a non-metal or metalloid to those atoms.", "The values leave out spin–orbit coupling.", "The remaining notes are on the crystal's structure and ground state.", "Without spin–orbit coupling, a narrow gap in r²SCAN+rVV10 of a compound of Sb, Te, Hg or Tl can be too wide as well as too narrow."], "caution": "The crystal's structure or ground state is in some doubt; see the notes after the results.", "values": {"mean_charges_e": {"Mo": 0.77, "Te": -0.32, "Se": -0.59}, "charges_of_unlike_sites_e": {"Mo1": 0.89, "Mo2": 0.66}, "mean_basin_volumes_Å3": {"Mo": 15.6, "Te": 29.6, "Se": 26.0}}, "structure": {"cell": {"a": 3.481, "c": 13.903}, "sites": [["Mo", "1a", 0, 0, 0], ["Mo", "1b", "1/3", "2/3", 0.4844], ["Te", "1a", 0, 0, 0.3535], ["Te", "1a", 0, 0, 0.6149], ["Te", "1b", "1/3", "2/3", 0.8683], ["Se", "1b", "1/3", "2/3", 0.114]], "relaxed_in": "r²SCAN+rVV10", "starting_structure": "a calculated one from the Materials Project"}, "ground_state": {"method": "r²SCAN+rVV10", "program": "our DFT code", "energy_above_hull_meV_per_atom": 21, "magnetic_order": "none"}, "notes_on_the_results": {"notes": ["The remaining notes are on the crystal's structure and ground state.", "Learned potentials relaxed some other structures of this formula and put them higher, and DFT didn't calculate them, so one may still be lower."]}, "run_times": {"this_property": ["Our DFT code, r²SCAN+rVV10 single point with Bader charges (6 atoms, 324 k-points): 25 s on 4 vCPUs (AMD EPYC)."]}}